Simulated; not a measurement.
{"formula": "NiI3", "space_group": "R-3", "property": "band gap", "method": {"name": "HSE06, without phonons or spin–orbit coupling", "program": "dft", "known_error": "In our tests HSE06 left no gap in two magnets that are measured to have one of about 1 eV or more."}, "notes": ["The calculation keeps the crystal's symmetry, so it could miss a gap that needs orbitals or charges to order, or atoms to pair.", "The remaining notes are on the crystal's structure and ground state.", "r²SCAN+U+rVV10 can choose the wrong magnetic order, or give one to a crystal that really has none."], "caution": "The crystal's structure or ground state is in some doubt; see the notes after the results.", "values": {"band_gap_eV": 0.0, "sizes_of_the_largest_moments_within_atomic_spheres_μB": {"Ni": 1.44}}, "structure": {"cell": {"a": 6.566, "c": 20.596}, "sites": [["Ni", "6c", 0, 0, 0.1664], ["I", "18f", 0.0012, 0.3419, 0.4215]], "relaxed_in": "r²SCAN+U+rVV10 (U = 2.4 eV on Ni)", "starting_structure": "a calculated one, made by putting other elements into a structure from the Materials Project or the Crystallography Open Database and relaxing it with the learned potential PET-OMat"}, "ground_state": {"method": "r²SCAN+U+rVV10", "program": "dft", "energy_above_hull_meV_per_atom": 126, "band_gap_eV": 0.0, "band_gap_with_spin_orbit_eV": 0.0, "magnetic_order": "antiferromagnetic", "kind_of_order_is_decided_in_this_method": false}, "notes_on_the_results": {"notes": ["The remaining notes are on the crystal's structure and ground state.", "The magnetic order is undecided, since the lowest states are too close to rank with confidence.", "The crystal comes out as a metal with its U, which suits insulators: a U favours moments, and an order of charges or orbitals that would open a gap can be missed."]}, "run_times": {"this_property": ["HSE06 single point with band energies, 2 runs (16 atoms, 32 k-points, bands at 6 k-points, spin-polarised): 7.4 to 7.8 min each on 32 vCPUs (AMD EPYC).", "PBEsol+U single point, 6 runs (16 atoms, 16 k-points, spin-polarised): 8 to 32 s each on 4 vCPUs, summing to 1.9 min.", "PBEsol+U search for the lowest filling of the orbitals (16 atoms, 16 k-points, spin-polarised, light settings): 12 s on 4 vCPUs (AMD EPYC 9R45).", "Together these used 8.2 vCPU-hours."]}}